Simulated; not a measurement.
{"formula": "CaAu6Zn", "space_group": "P4/mmm", "property": "optical response and colour of a metal", "method": {"name": "r²SCAN", "program": "dft", "known_error": "In our tests on 21 metals, its reflectance near 633 nm missed the measured one by 4 percentage points in the median, but by 19 to 28 in copper, TiN and AuAl₂, and in an earlier test by 38 in VN."}, "notes": ["The spectrum is that of independent particles, without local fields or spin–orbit coupling. The free electrons' damping isn't calculated, but taken as 0.1 eV. The transitions between bands are smeared by 0.1 eV, and their lifetimes, which would smooth peaks and dips, are left out.", "A reflectance is a flat surface's at normal incidence, and the colour is that of its mirror reflection in daylight. They and ε are means over polarisations. The film is free-standing and has that mean ε, and the sunlight is AM1.5G. The sphere is far smaller than the wavelength, and a value for a range is a mean over photon energy.", "r²SCAN puts the filled d bands of Au too high, so any transitions from them begin too low, in a true metal by some tenths of an eV.", "The lowest plasmon is taken as the first energy at which ε₁ rises through zero with an ε₂ under 2, or under 5 if that zero is sharp."], "structure": {"cell": {"a": 3.96, "c": 10.25}, "sites": [["Ca", "1a", 0, 0, 0], ["Au", "2h", 0.5, 0.5, 0.1293], ["Au", "4i", 0, 0.5, 0.3292], ["Zn", "1b", 0, 0, 0.5]], "relaxed_in": "r²SCAN", "starting_structure": "a calculated one from the Alexandria database"}, "values": {"unscreened_plasma_energy_of_free_electrons_eV": 5.27, "polarisation_of_plasmon_and_onset": "none, as they are those of the mean ε", "lowest_plasmon_eV": null, "interband_onset_eV": null, "reflectance_percent": {"450 nm": 51, "550 nm": 63, "633 nm": 73, "650 nm": 73}, "permittivity_at_633_nm": {"ε1": -14, "ε2": 13}, "interband_ε2": {"0.5 eV": 56, "0.75 eV": 58, "1 eV": 52, "1.25 eV": 26, "1.5 eV": 24, "2 eV": 11, "3 eV": 7.3, "5 eV": 5.2}, "plasmonic_quality_−ε1/ε2_at_633_nm": 1.1, "colour_CIELAB": {"L*": 84, "a*": 1, "b*": 12, "C*": 12}, "sunlight_absorbed_by_an_opaque_piece_percent": 31, "daylight_through_a_10_nm_film_percent": 36, "width_of_hyperbolic_range_eV": 0.0, "absorption_of_a_small_sphere_in_water_um2_per_um3": {"400 to 700 nm": 27, "700 to 1350 nm": 3.9}, "mean_interband_ε2_from_800_to_2500_nm": 43}, "ground_state": {"method": "r²SCAN", "program": "dft", "energy_above_hull_meV_per_atom": 63, "magnetic_order": "none"}, "notes_on_the_results": {"notes": ["The free electrons' plasma energy is 5.27 eV (5.2 across c and 5.3 along c). The mean ε₁ first rises through zero at 8.51 eV, but with an ε₂ of 2.4 that is too damped to count as a plasmon. With such a loss a zero counts only if its width is under a fifth of its energy, and this one's width is 7.64 eV. The mean ε has no plasmon up to 22 eV.", "The mean ε₂ of the transitions between bands is already over 1 at 0.3 eV, the lowest energy that is looked at, so no onset is given.", "At 633 nm, depending on the polarisation, it reflects 71% across c and 77% along c, a contrast of 6 points.", "The absorption of a small sphere of it in water has no strong, clear peak between 0.5 and 5 eV, but rises to 82 μm² per μm³ by 5 eV. The sphere's plasmon needs ε₁ near −3.5 and a small ε₂.", "From 5.18 eV to 5.34 eV, ε₁ is negative for one polarisation and positive for another, and that is the widest of several such stretches. But to count as hyperbolic it has to be larger in size than ε₂ in both, and no such range is 0.05 eV wide. Within that stretch it comes nearest at 5.24 eV, where ε is −1.6 + 4.7i across c and 0.03 + 5.1i along c."]}, "run_times": {"this_property": ["r²SCAN single point with independent-particle optics (8 atoms, 384 k-points, 192-point k-mesh for the optics, 121 bands, k·p interpolation between the k-points): 54 s on 4 vCPUs (AMD EPYC)."]}}